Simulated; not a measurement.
{"formula": "YNi3CuAl", "space_group": "P2/m", "property": "electric field gradients and quadrupole couplings", "method": {"name": "r²SCAN", "program": "our DFT code", "known_error": "In our tests on 74 crystals, 83 quadrupole couplings of various elements lay typically 10% from the measured ones, and within 25% four times in five, though small ones can be far off."}, "notes": ["The gradients are for atoms at rest. Vzz is the tensor's principal value of largest size. A coupling is the size of eQVzz/h, for the isotope's tabulated quadrupole moment Q (Stone, IAEA, INDC(NDS)-0833, 2021). A site's number counts its element's sites in the structure's order."], "caution": "Some of these results are doubtful; see the notes after them.", "structure": {"cell": {"a": 4.874, "b": 4.002, "c": 4.969, "beta": 118.98}, "sites": [["Y", "1a", 0, 0, 0], ["Ni", "1f", 0, 0.5, 0.5], ["Ni", "2m", 0.3284, 0, 0.6577], ["Cu", "1e", 0.5, 0.5, 0], ["Al", "1h", 0.5, 0.5, 0.5]], "relaxed_in": "r²SCAN", "starting_structure": "a calculated one, made by putting other elements into a structure from the Materials Project or the Crystallography Open Database and relaxing it with the learned potential PET-OMat"}, "values": {"sites": {"Y": {"Vzz_1e21_V_per_m2": 9.05, "asymmetry": 0.26}, "Ni1": {"Vzz_1e21_V_per_m2": 2.25, "asymmetry": 0.26, "isotope": "61Ni", "quadrupole_coupling_size_MHz": 8.8, "highest_NQR_line_MHz": 4.45}, "Ni2": {"Vzz_1e21_V_per_m2": -1.25, "asymmetry": 0.51, "isotope": "61Ni", "quadrupole_coupling_size_MHz": 4.88, "highest_NQR_line_MHz": 2.54}, "Cu": {"Vzz_1e21_V_per_m2": 4.76, "asymmetry": 0.32, "Vzz_axis": "at 51° to its shortest bond (to Al)", "isotope": "63Cu", "quadrupole_coupling_size_MHz": 25.3, "highest_NQR_line_MHz": 12.9}, "Al": {"Vzz_1e21_V_per_m2": 3.0, "asymmetry": 0.25, "isotope": "27Al", "quadrupole_coupling_size_MHz": 10.6, "highest_NQR_line_MHz": 3.15}}}, "ground_state": {"method": "r²SCAN", "program": "our DFT code", "energy_above_hull_meV_per_atom": 8, "magnetic_order": "none"}, "notes_on_the_results": {"notes": ["By Löwdin's projections, Cu's d orbitals hold 9.70 electrons, and dxy + dx²−y² − (dxz + dyz)/2 − dz² is −0.02, with z along the axis of Vzz. These counts move charge from anions to cations, so they compare only between sites with like neighbours, and to about 0.03 electron. A positive imbalance makes Vzz more positive, but uneven p orbitals, which aren't counted, often outweigh it.", "The gradient at Ni1 and Ni2 is less sure than the known error says. In our repeats of gradients over 0.3 × 10²¹ V/m² that passed our other checks, our DFT code's and VASP's sizes differed by over a quarter at 17 of 48 sites of Ni and 12 of 44 of Ir, against 4% of all others.", "At Y, Ni1, Ni2 and Al, a coarser mesh of k-points may change the gradient by up to a quarter, or by 0.04 × 10²¹ V/m² where it is small."]}, "run_times": {"this_property": ["Our DFT code, r²SCAN single point with electric field gradients, 2 runs (6 atoms): 21 s (2,366 k-points) and 45 s (4,760 k-points) on 16 vCPUs (AMD EPYC).", "Our DFT code, r²SCAN single point (6 atoms, 1,100 k-points): 40 s on 4 vCPUs (AMD EPYC).", "Together these used 20 vCPU-minutes."]}}